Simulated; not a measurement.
{"formula": "La0.5Y0.5PtAl", "space_group": "Pnma", "property": "random alloy", "of": {"alloy": "La1-xYxPtAl", "x": 0.5}, "method": {"name": "r²SCAN on a special quasirandom cell of 60 atoms, at 0 K and without the entropy of mixing", "program": "The DFT code, and icet 4.0 for the arrangement", "known_error": "We have no test on such alloys, and in our tests on eight alloys of two metals, the mixing energy missed the measured or fitted one by 17 meV per atom on average, and by 48 in Cu–Au."}, "notes": ["Neither end member was found to have moments, and the cell was calculated without spin."], "values": {"mixing_energy_meV_per_atom": 10.7, "interaction_parameter_eV_per_shared_site": 0.128, "formation_energy_eV_per_atom": -1.173, "density_g_per_cm3": 8.99, "volume_Å3_per_atom": 20.68, "volume_above_vegards_law_percent": 0.1}, "structure": {"cell": {"a": 7.11, "b": 4.472, "c": 7.805}, "sites": [[{"La": 0.5, "Y": 0.5}, "4c", 0.0308, 0.25, 0.181], ["Pt", "4c", 0.2799, 0.25, 0.8858], ["Al", "4c", 0.1419, 0.25, 0.5661]], "relaxed_in": "r²SCAN", "starting_structure": "one between the relaxed LaPtAl and YPtAl, both begun in the structure of LaPtAl, which is a calculated one from the Materials Project"}, "ground_state": {"method": "r²SCAN", "program": "dft", "energy_above_hull_meV_per_atom": 11}, "notes_on_the_results": {"notes": ["The mixing energy takes the end members on the cell's own k-points, and would be 10.7 meV per atom with them on their usual meshes. In our tests on small cells of metals, the k-points left errors of up to 4 meV per atom in the mixing energy.", "The structure is the supercell's average, in LaPtAl's symmetry, and the atoms lie up to 0.16 Å from its sites. A learned potential took the relaxation's first steps, and DFT finished it.", "The formation energy is relative to hcp Y (ferromagnetic in r²SCAN, unlike the real metal; the moments lower that metal by about 40 meV per Y atom), double hcp La, fcc Pt and fcc Al."]}, "run_times": {"this_property": ["r²SCAN single point, 8 runs (12 atoms): from 16 s (128 k-points, light settings) to 63 s (128 k-points, spin-polarised, light settings) on 4 vCPUs (AMD EPYC), summing to 5.1 min.", "r²SCAN single point, 3 runs (spin-polarised, light settings): from 12 s (12 atoms, 128 k-points) to 42 s (24 atoms, 64 k-points) on 16 vCPUs (AMD EPYC), summing to 73 s.", "r²SCAN relaxation (12 atoms, 160 k-points, 7 steps): 14 s on 16 vCPUs (AMD EPYC).", "r²SCAN single point with band energies (12 atoms, 168 k-points, bands at 170 k-points): 14 s on 16 vCPUs (AMD EPYC).", "r²SCAN single point with density of states (12 atoms, 64 k-points, 512-point k-mesh for the density of states): 17 s on 16 vCPUs (Intel Xeon).", "r²SCAN+SOC single point with density of states (12 atoms, 64 k-points, 512-point k-mesh for the density of states): 32 s on 16 vCPUs (AMD EPYC).", "The learned potential PET-MAD, first guess at the structure, which DFT may not use (12 atoms): 11 s on 4 vCPUs (AMD EPYC).", "r²SCAN single point, 7 runs (12 atoms): from 9 s (144 k-points, light settings) to 25 s (144 k-points, spin-polarised, light settings) on 4 vCPUs (AMD EPYC), summing to 2.0 min.", "r²SCAN single point, 7 runs: from 8 s (12 atoms, 144 k-points, spin-polarised, light settings) to 3.8 min (60 atoms, 96 k-points) on 16 vCPUs (AMD EPYC), summing to 5.6 min.", "r²SCAN relaxation, 3 runs: from 11 s (12 atoms, 168 k-points, 5 steps) to 4.5 min (60 atoms, 48 k-points, 6 steps) on 16 vCPUs (AMD EPYC), summing to 4.9 min.", "r²SCAN single point with band energies (12 atoms, 180 k-points, bands at 184 k-points): 10 s on 16 vCPUs (AMD EPYC).", "The learned potential PET-MAD, relaxations of the shaken end members, with the choice of their supercell (60 atoms): 29 s on 4 vCPUs (AMD EPYC).", "icet and the learned potential PET-MAD, search for a special quasirandom structure, and its relaxation to start DFT from (60 atoms): 40 s on 4 vCPUs (AMD EPYC).", "Together these used 4.1 vCPU-hours.", "Of these, the runs added for a random alloy's supercell (methods run: r²SCAN, a learned potential) used 3.9 vCPU-hours.", "A calculation may also rest on runs that weren't added for it.", "Its runs, timed or not, include those on its pure end members."]}}